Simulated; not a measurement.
{"formula": "Cu2NiGeO4", "space_group": "Fmm2", "property": "plasma frequency and Fermi velocity", "method": {"name": "r²SCAN+U (U = 2.4 eV on Ni)", "program": "The DFT code and BoltzTraP2 26.3.1", "known_error": "In our tests on 28 metals, its plasma frequencies missed the measured ones by 13% in the median and were mostly too high, most of all in the magnets Fe and FeSn, at 1.7 and 2.6 times the measured."}, "notes": ["BoltzTraP2 interpolated the bands from 911 irreducible k-points. The sums over the Fermi surface are at 300 K, without spin–orbit coupling. The plasma frequency is Drude's, unscreened. All electrons are taken to have one mean free path λ, which isn't calculated. Correlations that make electrons heavier are left out.", "These figures depend on the U, and this method can leave a real Mott insulator metallic.", "These are the figures of the magnetic order that is given, and can change much with that order.", "The remaining notes are on the crystal's structure and ground state.", "r²SCAN binds monovalent Cu in oxides too weakly against divalent Cu and the metal, by about 0.1 eV for each Cu atom in our test against measurement. So it makes Cu₂O unstable against CuO and Cu, though the real one is stable.", "r²SCAN+U can choose the wrong magnetic order, or give one to a crystal that really has none."], "caution": "Some of these results are doubtful; see the notes after them.", "values": {"plasma_frequency_eV": 0.88, "rms_fermi_velocity_1e5_m_per_s": 1.65, "resistivity_times_mean_free_path_1e-16_ohm_m2": 158, "lowest_plasma_frequency_eV": 0.8, "highest_plasma_frequency_eV": 0.97, "resistivity_times_mean_free_path_along_best_axis_1e-16_ohm_m2": 114, "resistivity_times_mean_free_path_along_worst_axis_1e-16_ohm_m2": 233, "spin_polarisation_of_current_percent": 19}, "structure": {"cell": {"a": 6.141, "b": 6.515, "c": 9.265}, "sites": [["Cu", "8b", 0.25, 0.25, 0], ["Ni", "4a", 0, 0, 0.2225], ["Ge", "4a", 0, 0, 0.7597], ["O", "8c", 0, 0.2193, 0.6481], ["O", "8d", 0.2441, 0, 0.8617]], "relaxed_in": "r²SCAN+U (U = 2.4 eV on Ni)", "starting_structure": "a calculated one from the Alexandria database"}, "ground_state": {"method": "r²SCAN+U", "program": "dft", "energy_above_hull_meV_per_atom": 217, "magnetic_order": "ferromagnetic", "kind_of_order_is_decided_in_this_method": false}, "notes_on_the_results": {"notes": ["The plasma frequency is 0.97 eV along b, 0.86 along a and 0.80 along c, with a root mean square of 0.88.", "The resistivity times λ is 114 × 10⁻¹⁶ Ω m² along b, 171 along a and 233 along c, with a harmonic mean of 158.", "The mean plasma frequency is 0.68 eV for the majority spin and 0.56 eV for the minority spin, which add in squares. In these sums the two spins have 0.01 and 0.11 states per eV and atom, with root-mean-square velocities of 4.52 and 1.10 × 10⁵ m/s. With one relaxation time, the current's spin polarisation is 19%, in favour of the majority spin.", "In this method it has few carriers, whose number rests on a slight overlap of the bands, so these figures are only rough.", "The remaining notes are on the crystal's structure and ground state.", "Another structure of this formula, one built by analogy with a form of Cu₂NiSnO₄, in space group P2/m, lies 210 meV per atom below the crystal.", "The magnetic order is undecided, since the lowest states are too close to rank with confidence.", "The crystal comes out as a metal with its U, which suits insulators: a U favours moments, and an order of charges or orbitals that would open a gap can be missed."]}, "run_times": {"this_property": ["r²SCAN+U single point with band energies, 5 runs (8 atoms, 1,024 k-points, spin-polarised): from 24 s (bands at 136 k-points) to 48 s (bands at 911 k-points) on 16 vCPUs (AMD EPYC), summing to 2.7 min.", "BoltzTraP2, band interpolation and Boltzmann transport, 3 runs (8 atoms, 8 bands): from 8 s (136 irreducible k-points) to 11 s (911 irreducible k-points) on 4 vCPUs (AMD EPYC), summing to 28 s.", "Together these used 46 vCPU-minutes."]}}